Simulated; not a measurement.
{"formula": "Ga7AlSb8", "space_group": "F-43m", "property": "point defect", "of": {"defect": "interstitial Sb"}, "method": {"name": "r²SCAN+rVV10 supercell at one k-point, searched from several starting structures in PBEsol, corrected for its size, and set against HSE06's band edges, with the energies of the states that are stable or nearly so from a larger supercell of 128 atoms", "program": "VASP 6.6.1, with our DFT code for the band edges and the permittivity, and pydefect 0.10.1 for the correction", "known_error": "This sort of defect wasn't checked systematically, but donors' levels deeper than 0.1 eV were 0.4 eV from measured ones on average, and anion vacancies' 0.6 eV; formation energies were 0.5 eV off for Schottky and Frenkel pairs, nearly all in halides, and a like calculation of neutral oxygen vacancies was 0.8 eV off; those tests had no larger supercell."}, "notes": ["Charges from +1 to −3 were calculated, in a supercell of 64 atoms whose images lie 12.2 Å apart. There, at one mean-value k-point, away from Γ, VASP relaxed 39 defect structures with PBEsol, and then, with r²SCAN+rVV10, the best at each charge that the defect held. A relaxation stops, often at its first step in the second functional, once it is predicted to gain under 4 meV more in the first or 8 meV in the second, and that gain is counted. One that runs out of steps may have up to 50 meV left. The size correction (after Kumagai and Oba) uses a static permittivity of 15.6.", "Each charge's spin was chosen at a k-point that splits degenerate levels, and in PBEsol unless another came close there, so a higher one may be the true one. Only its likeliest places were calculated, so a lower one may have been missed. Only the nearest neighbours are listed, so longer bonds may be left out.", "The remaining notes are on the crystal's structure and ground state.", "Without spin–orbit coupling, a narrow gap in r²SCAN+rVV10 of a compound of Sb, Te, Hg or Tl can be too wide as well as too narrow.", "With spin–orbit coupling a gap in r²SCAN+rVV10 is usually too narrow, so it needn't be nearer the real one than the gap without."], "caution": "Some of these results are doubtful; see the notes after them.", "structure": {"cell": {"a": 12.222}, "sites": [["Ga", "4a", 0, 0, 0], ["Ga", "24g", 0.0002, 0.25, 0.25], ["Al", "4b", 0.5, 0.5, 0.5], ["Sb", "16e", 0.3746, 0.3746, 0.3746], ["Sb", "16e", 0.875, 0.875, 0.875]], "relaxed_in": "r²SCAN+rVV10", "starting_structure": "an ordered model of a disordered alloy, made by putting other elements into a structure from the Materials Project or the Crystallography Open Database and relaxing it with the learned potential PET-OMat"}, "values": {"host_band_gap_eV": 0.93, "stable_charges": [1, 0, -1], "transition_levels": [{"charges": "+1/0", "above_valence_band_eV": 0.16, "below_conduction_band_eV": 0.77}, {"charges": "0/-1", "above_valence_band_eV": 0.69, "below_conduction_band_eV": 0.24}], "formation_energy_with_fermi_level_at_valence_band_top_eV": {"+1": 3.28, "0": 3.44, "-1": 4.13}, "formation_energy_with_fermi_level_in_mid_gap_eV": 3.44, "growth_for_these_energies": {"favours_the_defect": "most", "chemical_potentials_from_elements_at_0_K_eV": {"Sb": 0.0}, "in_equilibrium_with": ["elemental Sb"]}, "opposite_growth": {"chemical_potentials_from_elements_at_0_K_eV": {"Sb": -0.41}, "in_equilibrium_with": ["elemental Ga", "solid GaSb from the Materials Project"], "adds_to_formation_energy_eV": 0.41}, "unpaired_electrons": {"+1": 0, "0": 1, "-1": 0}, "capture_of_a_carrier": {"charge_before": -1, "captures": "hole", "zero_phonon_line_eV": 0.69, "relaxation_energy_eV": 0.11, "mean_phonon_energy_meV": 21, "huang_rhys_factor": 5.3, "classical_barrier_to_nonradiative_capture_eV": 0.76, "emission_peak_if_radiative_eV": 0.58, "emission_width_at_300_K_eV": 0.18}}, "ground_state": {"method": "r²SCAN+rVV10", "program": "our DFT code", "energy_above_hull_meV_per_atom": 1, "magnetic_order": "none"}, "notes_on_the_results": {"notes": ["Aligned by the mean electrostatic potential, HSE06's valence-band top lies 0.15 eV below r²SCAN+rVV10's, and its conduction-band bottom 0.22 eV above r²SCAN+rVV10's, whose gap is 0.56 eV with the supercell's settings. These values leave out spin–orbit coupling, which narrows the ground state's gap by 0.21 eV. Unless it is said below, a deep level stays put while those edges move, so its depth changes by that edge's shift.", "With r²SCAN+rVV10, VASP also relaxed the states that are stable or nearly so in a larger supercell, of 128 atoms whose images lie 17.3 Å apart, and corrected them likewise. That changed their energies by +0.27 eV at +1, +0.20 eV at 0 and +0.24 eV at −1. The results include those changes, while the structures, the relaxation that follows a capture and any other state's energy are the first cell's. Counting from the valence-band top, the first cell alone gave (+1/0) at 0.23 eV; (0/−1) at 0.65 eV. A still larger cell might move the formation energy by up to as much again, either way.", "At a charge of −1, it has 2 Ga at 2.51 to 2.80 Å, 1 Al at 2.74 Å and 1 Sb at 2.87 Å, and one Sb atom has moved 1.5 Å away from it. At a charge of 0, with one unpaired electron and 52% of the atoms' spin on two Sb, it has 2 Ga at 2.55 to 2.86 Å, 1 Al at 2.80 Å and 1 Sb at 2.81 Å, and one Sb atom has moved 1.5 Å away from it. At a charge of +1, it has 2 Ga at 2.60 to 2.82 Å, 1 Sb at 2.78 Å and 1 Al at 2.87 Å, and one Sb atom has moved 1.6 Å away from it.", "These energies put the crystal 1 meV per atom above its competing phases of other formulas, which is within the functional's error, so it is taken as level with them, which narrows the chemical potentials' range or fixes them.", "At a charge of −1 the defect can capture a hole from the valence-band top, which frees 0.69 eV. The atoms then move, by 2.5 amu^½ Å in mass-weighted distance, and give 0.11 eV to phonons, so the emission peaks at 0.58 eV. By the forces that set off that motion, the phonons' mean energy is 21 meV, and so the Huang–Rhys factor is 5.3. That makes the band 0.11 eV wide at half its height in the cold, and 0.18 eV at 300 K. The two states' parabolas cross 0.76 eV up, which is the classical barrier to capture without light. Any error in HSE06's gap passes into these energies. Stiff modes rule the phonons' mean energy, so the Huang–Rhys factor is a lower bound. In our tests in GaN, this method's emission peaks were 0.15 to 0.9 eV too low.", "Not every starting structure settled in the search for a distortion that traps a hole at a charge of −1, so a lower state at a charge of 0 may have been missed."]}, "run_times": {"this_property": ["Our DFT code, r²SCAN single point, 2 runs (16 atoms): 11 s (3×3×3 k-mesh) and 19 s (5×5×5 k-mesh) on 4 vCPUs (AMD EPYC).", "Our DFT code, r²SCAN single point with band energies (16 atoms, 4×4×4 k-mesh, bands at 32 k-points): 13 s on 16 vCPUs (AMD EPYC).", "Our DFT code, r²SCAN single point with band energies, 3 runs (16 atoms, 4×4×4 k-mesh): from 15 s (bands at 4 k-points) to 25 s (bands at 11 k-points) on 4 vCPUs (AMD EPYC), summing to 61 s.", "Our DFT code, HSE06 single point with band energies (16 atoms, 4×4×4 k-mesh, bands at 1 k-point): 1.8 min on 16 vCPUs (AMD EPYC).", "Our DFT code, r²SCAN DFPT Γ-point phonons, permittivity and Born charges with their ground state (16 atoms, 5×5×5 k-mesh, further k-points of its own for the field's response): 2.7 min on 16 vCPUs (AMD EPYC).", "pydefect, finite-size charge corrections, 41 runs: 2 to 4 s each on 4 vCPUs (Intel Xeon), summing to 1.9 min.", "Its runs, timed or not, include those on the perfect crystal, and any on an element, but not those behind its hull of competing phases."]}}